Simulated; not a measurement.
{"formula": "Ba2GeSe2S2", "space_group": "P2_1/m", "property": "surface energy and band edges", "of": {"face": "(0 1 0)", "termination": "Se, with Ba2GeS2 at 1.86 Å beneath it as cut"}, "method": {"name": "r²SCAN+rVV10 on a slab, with HSE06 for the band edges that are marked so", "program": "dft", "known_error": "In our tests on ten faces, ionisation energies were on average 0.4 eV off in HSE06 and 0.8 in r²SCAN, and up to 1.1 and 1.7 too low (MgO), and seven faces' affinities 0.3 and 0.4 eV off on average, and up to 0.9 and 1.2; the surface energy is untested."}, "notes": ["The cut isn't flat, but goes round some atoms.", "The cut breaks 7.0 Ba–S (3.59 to 3.67 Å) and 7.0 Ba–Se (3.29 to 3.34 Å) bonds per nm², for the two new faces together.", "The slab is bare and stoichiometric. A learned potential (PET-OMat) chose its cut and starting positions, from which r²SCAN+rVV10 relaxed it, with its middle held. A reconstruction may have been missed.", "The remaining notes are on the crystal's structure and ground state.", "The gap in r²SCAN+rVV10 is typically 20 to 30% too narrow, by our tests."], "values": {"surface_energy_J_per_m2": 0.43, "ionisation_energy_eV": 5.54, "electron_affinity_eV": 3.43, "ionisation_energy_hse06_eV": 5.83, "electron_affinity_hse06_eV": 3.18, "gap_at_face_eV": 2.11, "tensile_surface_stress_averaged_over_directions_N_per_m": 0.0, "outer_atoms_move_out_from_slab_middle_A": {"Se": -0.11}}, "structure": {"cell": {"a": 6.668, "b": 7.05, "c": 9.115, "beta": 109.85}, "sites": [["Ba", "2e", 0.1761, 0.25, 0.4079], ["Ba", "2e", 0.2943, 0.25, 0.9603], ["Ge", "2e", 0.7007, 0.25, 0.7809], ["Se", "4f", 0.4759, 0.513, 0.7143], ["S", "2e", 0.8575, 0.25, 0.0404], ["S", "2e", 0.9224, 0.25, 0.6478]], "relaxed_in": "r²SCAN+rVV10", "starting_structure": "a calculated one from the Open Quantum Materials Database", "slab": {"atoms": 42, "thickness_A": 21.2, "surface_cell": {"a": 6.67, "b": 9.11, "gamma": 70.1}}}, "ground_state": {"method": "r²SCAN+rVV10", "program": "dft", "energy_above_hull_meV_per_atom": 36, "magnetic_order": "none"}, "notes_on_the_results": {"notes": ["The remaining notes are on the crystal's structure and ground state.", "The crystal lies 36 meV per atom above another structure of this formula, one from OQMD in space group P2_1/m too but with its atoms arranged differently."]}, "run_times": {"this_property": ["The learned potential PET-OMat, first guess at the structure, which DFT may not use (14 atoms): 10 s on 4 vCPUs (AMD EPYC).", "The learned potential PET-OMat, screening and relaxations of candidate slabs, 3 runs (at most 128 atoms): from 55 s (1 face) to 5.0 min (14 faces) on 16 vCPUs (Intel Xeon), summing to 6.8 min.", "r²SCAN+rVV10 relaxation in a fixed cell, 6 runs (cell with vacuum): from 32 s (42 atoms, 6 k-points, 5 steps) to 44 s (42 atoms, 9 k-points, 5 steps) on 16 vCPUs (Intel Xeon), summing to 3.8 min.", "r²SCAN+rVV10 single point, 7 runs (cell with vacuum): from 11 s (28 atoms, 9 k-points) to 81 s (42 atoms, 9 k-points) on 16 vCPUs (Intel Xeon), summing to 3.3 min.", "r²SCAN+rVV10 single point, 5 runs: from 17 s (14 atoms, 3×3×3 k-mesh) to 39 s (28 atoms, 4 k-points, cell with vacuum) on 4 vCPUs (Intel Xeon), summing to 2.1 min.", "r²SCAN+rVV10 single point with band energies, 3 runs (42 atoms, 9 k-points, cell with vacuum): from 43 s (bands at 14 k-points) to 48 s (bands at 16 k-points) on 16 vCPUs (Intel Xeon), summing to 2.2 min.", "r²SCAN+rVV10 single point with band energies, 2 runs (14 atoms, bands at 1 k-point): 9 s (3×3×3 k-mesh) and 10 s (24 k-points) on 4 vCPUs (Intel Xeon).", "HSE06 single point with band energies (14 atoms, 24 k-points, bands at 1 k-point): 12 s on 16 vCPUs (AMD EPYC).", "HSE06 single point, 3 runs (28 atoms, 4 k-points, cell with vacuum): 60 to 73 s each on 16 vCPUs (Intel Xeon), summing to 3.4 min.", "Together these used 5.4 vCPU-hours.", "These runs were for 3 cuts of its faces together."]}}